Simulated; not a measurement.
{"formula": "C3H8ClNO2", "space_group": "P2_1/c", "property": "spin–orbit splittings at the band edges", "method": {"name": "r²SCAN with spin–orbit coupling", "program": "dft", "known_error": "In our tests on 11 semiconductors with no atom heavier than tellurium, r²SCAN's split-off energies were typically 5% under the measured ones (in Carrier and Wei, arXiv:cond-mat/0403409), while its gaps are usually too narrow, and its spin splittings have had only one test against measurement (Sakano et al., arXiv:1205.3005)."}, "notes": ["The bands, and so the gap, were made self-consistent with spin–orbit coupling, with no atom moved.", "The crystal has an inversion, which with time reversal keeps every level twofold, so no band's spins are split.", "Coordinates of k are in the reciprocal axes of the conventional cell.", "The remaining notes are on the crystal's structure and ground state.", "In a crystal of molecules, the gap in r²SCAN+rVV10 was typically 35 to 45% narrower than by G₀W₀ in our tests."], "values": {"r²SCAN_gap_without_the_coupling_eV": 4.89, "r²SCAN_gap_with_the_coupling_eV": 4.88, "valence_top_at": "Γ", "conduction_bottom_at": "near k = (0.06, 0.02, 0.38)", "valence_spin_splitting_meV": 0, "valence_spin_splitting_coefficient_α_eV_Å": 0, "conduction_spin_splitting_meV": 0, "conduction_spin_splitting_coefficient_α_eV_Å": 0}, "structure": {"cell": {"a": 8.263, "b": 12.43, "c": 5.464, "beta": 100.91}, "sites": [["C", "4e", 0.0888, 0.1297, 0.3101], ["C", "4e", 0.1832, 0.6151, 0.1166], ["C", "4e", 0.2011, 0.0971, 0.1368], ["H", "4e", 0.1272, 0.6096, 0.9201], ["H", "4e", 0.1481, 0.1197, 0.9458], ["H", "4e", 0.2327, 0.6957, 0.159], ["H", "4e", 0.219, 0.0101, 0.1431], ["H", "4e", 0.2792, 0.5548, 0.1675], ["H", "4e", 0.3565, 0.2307, 0.2051], ["H", "4e", 0.4207, 0.1265, 0.3913], ["H", "4e", 0.438, 0.126, 0.0851], ["O", "4e", 0.0617, 0.5917, 0.2691], ["O", "4e", 0.1319, 0.1812, 0.5], ["N", "4e", 0.3635, 0.148, 0.2111], ["Cl", "4e", 0.4614, 0.6164, 0.7353]], "relaxed_in": "r²SCAN+rVV10", "starting_structure": "a measured one from the Crystallography Open Database"}, "ground_state": {"method": "r²SCAN+rVV10", "program": "dft", "energy_above_hull_meV_per_atom": 162, "magnetic_order": "none"}, "notes_on_the_results": {"notes": ["Without the coupling, neither edge is a threefold level that lies clear of the other bands, so no split-off energy is given.", "The remaining notes are on the crystal's structure and ground state.", "Its volume ends 5% smaller than in the measured structure from which it began. The calculation leaves out thermal and zero-point expansion.", "Another structure of this formula, a measured one (COD 5000112) in space group P2_12_12_1, made of separate Cl and C₃H₈O₂N groups whose atoms are bonded differently, lies 42 meV per atom below the crystal."]}, "run_times": {"this_property": ["r²SCAN single point, 2 runs (60 atoms): 7 s (24 k-points) and 9 s (84 k-points) on 16 vCPUs (AMD EPYC).", "r²SCAN single point with band energies, 3 runs (60 atoms, 24 k-points): from 9 s (bands at 17 k-points) to 76 s (bands at 75 k-points) on 16 vCPUs, summing to 1.9 min.", "r²SCAN+SOC single point with band energies (60 atoms, 24 k-points, with a search for the band edges over many further k-points): 29 s on 16 vCPUs (AMD EPYC).", "Together these used 42 vCPU-minutes."]}}